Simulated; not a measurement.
{"material": "amorphous SiO₂/largely crystalline HfO₂ with an oxide layer of 75% P and 25% Ta", "family": "dipole layers between amorphous silica and largely crystalline hafnia", "design": {"dopant": "Ta", "codopant": "P", "share": 75}, "added_cations_1e14_per_cm2": {"P": 5.44, "Ta": 1.81}, "method": "Learned potentials made this structure. NEP89 quenched the two films, and PET-MAD relaxed them, and then, with every mass set to 25 u, melted the middle of the stack at 5000 K, held it at 3200 K for 4.5 ps, cooled it to 1400 K in 9 ps and then to 100 K, and relaxed it. r²SCAN at 500 eV (PAW, Γ point, dipole correction) then relaxed it for up to 12 steps, towards 0.12 eV/Å. Atoms tagged 0 stayed where the potentials put them, and those tagged 2 moved as one body. The undoped stacks' and crystalline oxides' values were calculated beforehand in the DFT code, with the same PAW files. A threshold shift is the vacuum step of a blank, which is the same stack with a layer of HfO₂, less this stack's. In trials with P alone, no chain of bonds joined the silica to the hafnia in 3 of 16 cells. The shift of such a cell is that of two separate faces with the oxide between them, and not of a bonded gate stack.", "check_against_measurements": "This method missed its check: for six elements, differences between mean shifts were 0.32 V off, where 0.25 was allowed and predicting no change gives 0.44. That supports a large change's direction, and not its size. The other quantities are unchecked.", "limits": "There is no silicon channel, gate metal or fixed charge, and the layer was put at the interface by hand. The potentials have no explicit long-range electrostatics. PET-MAD's energies favour large dipoles more than r²SCAN's do, so it probably exaggerates differences between layers. The slab's free faces can set its gap. The melt's height is fixed by an assumed volume for each oxide, which the added thickness mostly repeats.", "note": "This is one small glass. Its step scatters from glass to glass by 0.6 to 1.2 V, depending on the layer, so only the mean of many is a prediction. A state's shares are as the DFT code divides it among the atoms, and another division would give other shares.", "zero_of_the_shifts": "The blank only adds HfO₂ to HfO₂, which should shift nothing, yet its vacuum step lies 0.26 ± 0.05 V from that of the stack with no layer, for an unknown cause. So the zero of these shifts is unsure by about that much, and those from the blank were mostly more negative than the measured ones.", "r2SCAN": {"vacuum_step_hafnia_less_silica_eV": -2.339, "slab_gap_eV": 2.745, "highest_filled_state_shares": {"O": 0.95, "Si": 0.05, "Hf": 0.0, "P": 0.0, "Ta": 0.0}, "lowest_empty_state_shares": {"O": 0.4, "Si": 0.0, "Hf": 0.6, "P": 0.0, "Ta": 0.0}, "threshold_shift_V": 0.75, "largest_force_left_eV_per_angstrom": 0.351, "dopants": {"P": {"effective_coordination_number": 3.95, "oxygen_bond_angstrom": 1.531, "share_of_its_oxygens_on_Si": 0.22, "share_of_its_oxygens_on_Hf": 0.57}, "Ta": {"effective_coordination_number": 5.11, "oxygen_bond_angstrom": 1.915, "share_of_its_oxygens_on_Si": 0.09, "share_of_its_oxygens_on_Hf": 0.55}}, "Si_O_Si_bridges": 44, "oxygens_on_one_Si": 8, "O_O_bonds": 0}, "structure_from_the_learned_potentials": {"cell_angstrom": [10.5, 10.5, 30.0], "elements": "O Si O O Si O O O O O O O Si Si O O Si Si O O Si O O O O O O Si Si O Si Si O Si Si Si O Si O O O Si Si O O O O O Si Si O O Si Si O O O O O O Si O O O O Si O O O O Si O O O O Hf O O Hf O O O O O O O Hf O O O O O O Hf O O O O Hf O O O Hf Hf O O Hf Hf O O O O O O O O Hf O Hf O Hf Hf O Hf O Hf O Hf O Hf Hf O Hf O O Hf O Hf Hf O O Hf O Hf O P Ta O O O O P P O O O O O Ta O O O O P P O P O O O O O", "tags": "1110101000100111000001001001111110110001010111110001001000010100101100101222221122111122212121221122121111222111111212221222212121112121222112111111111111111111111111111111", "positions_angstrom": [[1.615, 2.546, 11.626], [2.425, 8.592, 11.918], [10.162, 1.59, 10.322], [10.174, 3.996, 5.119], [6.345, 2.124, 12.53], [6.128, 1.006, 5.597], [4.848, 2.053, 9.361], [4.032, 7.667, 8.22], [0.287, 7.834, 7.435], [8.171, 8.088, 7.785], [5.685, 0.722, 11.969], [9.475, 1.37, 5.51], [5.433, 10.312, 6.491], [3.637, 3.164, 9.147], [9.914, 8.569, 9.77], [0.937, 9.217, 11.923], [9.619, 8.668, 8.185], [2.504, 10.096, 6.753], [2.319, 4.42, 5.498], [2.261, 8.677, 5.951], [0.765, 8.012, 5.891], [6.977, 7.077, 9.862], [1.303, 0.606, 6.38], [10.314, 9.224, 5.28], [8.93, 10.122, 11.607], [5.412, 8.695, 6.174], [7.575, 3.194, 5.421], [2.863, 6.147, 13.928], [4.997, 9.824, 11.563], [3.61, 4.155, 10.458], [6.32, 7.041, 11.33], [8.8, 1.142, 11.062], [10.45, 4.02, 9.642], [4.936, 7.294, 6.916], [4.455, 4.598, 11.755], [0.839, 2.71, 10.161], [6.409, 2.52, 7.723], [6.594, 1.3, 8.785], [6.242, 6.45, 7.363], [2.109, 2.478, 9.166], [8.523, 5.543, 8.343], [9.965, 8.919, 11.349], [10.264, 0.127, 6.164], [7.755, 1.041, 9.769], [4.416, 6.79, 17.722], [3.558, 9.693, 12.313], [7.392, 6.31, 12.341], [5.961, 8.526, 11.876], [9.132, 2.937, 5.828], [0.816, 5.0, 5.751], [6.099, 10.469, 7.974], [2.643, 8.084, 10.385], [6.217, 2.586, 6.098], [9.75, 4.507, 8.217], [2.661, 7.373, 12.916], [9.269, 3.171, 7.432], [0.504, 5.069, 7.349], [4.152, 6.164, 6.04], [0.719, 6.55, 5.187], [4.648, 9.66, 9.977], [3.755, 4.588, 6.27], [3.618, 4.934, 13.134], [2.544, 9.824, 8.345], [3.454, 4.271, 7.834], [9.491, 7.576, 12.167], [7.463, 6.754, 8.356], [5.572, 3.45, 12.001], [7.93, 2.104, 12.034], [3.888, 0.28, 6.35], [4.923, 3.544, 5.772], [3.476, 8.819, 9.217], [9.679, 10.195, 7.627], [1.08, 3.581, 20.46], [2.67, 2.459, 22.861], [10.444, 2.451, 23.056], [4.074, 7.7, 23.351], [2.702, 0.702, 24.812], [7.954, 0.702, 24.812], [2.673, 2.203, 16.038], [7.239, 1.927, 17.036], [10.438, 5.947, 23.06], [7.948, 4.201, 24.826], [3.882, 0.65, 16.798], [2.736, 5.788, 20.009], [9.2, 8.091, 21.204], [5.401, 2.068, 18.946], [9.321, 4.198, 23.351], [2.698, 4.199, 24.821], [0.263, 0.696, 24.87], [9.966, 1.498, 18.688], [2.661, 5.945, 22.864], [3.838, 6.663, 15.238], [7.911, 5.945, 22.866], [4.617, 6.355, 19.676], [7.92, 2.461, 22.865], [10.444, 9.445, 23.052], [0.081, 6.428, 19.108], [1.226, 1.033, 16.89], [1.411, 2.45, 24.443], [7.95, 7.698, 24.816], [5.136, 4.518, 18.818], [5.509, 7.705, 24.881], [2.986, 9.445, 20.706], [9.686, 2.602, 20.527], [8.108, 7.664, 14.264], [9.432, 4.371, 21.284], [4.074, 4.202, 23.35], [6.662, 2.453, 24.448], [5.19, 9.45, 23.059], [7.711, 2.461, 19.957], [9.504, 0.741, 21.305], [5.928, 10.007, 17.788], [8.436, 9.726, 19.356], [0.094, 8.61, 15.489], [9.977, 5.802, 16.439], [0.259, 7.699, 24.876], [0.062, 7.383, 17.349], [5.514, 0.702, 24.873], [9.326, 7.696, 23.348], [5.507, 4.201, 24.88], [7.336, 8.852, 20.795], [4.08, 0.703, 23.347], [2.698, 7.698, 24.818], [6.658, 5.95, 24.451], [5.195, 2.454, 23.058], [5.923, 2.156, 20.995], [5.187, 5.953, 23.065], [10.346, 9.615, 20.371], [2.668, 9.449, 22.863], [0.928, 5.754, 20.67], [7.324, 0.839, 18.63], [4.327, 3.558, 21.154], [1.41, 9.446, 24.443], [6.34, 7.356, 20.062], [7.92, 9.449, 22.864], [2.654, 2.371, 20.68], [0.256, 4.197, 24.877], [9.331, 0.698, 23.346], [6.66, 9.45, 24.445], [4.075, 0.848, 21.245], [7.904, 10.386, 14.673], [1.406, 5.945, 24.447], [4.064, 7.824, 21.179], [7.939, 1.781, 15.257], [1.576, 0.554, 20.519], [1.081, 2.311, 13.106], [0.081, 4.562, 15.153], [2.312, 1.981, 14.064], [0.374, 9.655, 18.308], [3.117, 2.847, 18.744], [6.393, 2.238, 14.122], [8.633, 6.742, 13.161], [3.576, 7.361, 16.594], [6.466, 0.255, 20.6], [4.415, 3.214, 16.745], [5.083, 6.042, 11.346], [9.318, 0.28, 16.677], [0.654, 3.733, 13.438], [8.826, 8.973, 15.527], [8.632, 8.127, 17.155], [9.292, 3.2, 15.325], [2.131, 7.443, 16.988], [3.672, 9.533, 18.755], [4.552, 3.222, 18.264], [0.017, 0.515, 17.614], [9.345, 5.562, 13.69], [4.439, 9.944, 17.491], [0.008, 1.288, 13.183], [1.489, 5.846, 14.61], [4.198, 8.802, 16.382], [1.356, 8.307, 20.659], [1.44, 3.682, 16.183]]}, "structure_after_r2SCAN": {"cell_angstrom": [10.5, 10.5, 30.0], "elements": "O Si O O Si O O O O O O O Si Si O O Si Si O O Si O O O O O O Si Si O Si Si O Si Si Si O Si O O O Si Si O O O O O Si Si O O Si Si O O O O O O Si O O O O Si O O O O Si O O O O Hf O O Hf O O O O O O O Hf O O O O O O Hf O O O O Hf O O O Hf Hf O O Hf Hf O O O O O O O O Hf O Hf O Hf Hf O Hf O Hf O Hf O Hf Hf O Hf O O Hf O Hf Hf O O Hf O Hf O P Ta O O O O P P O O O O O Ta O O O O P P O P O O O O O", "tags": "1110101000100111000001001001111110110001010111110001001000010100101100101222221122111122212121221122121111222111111212221222212121112121222112111111111111111111111111111111", "positions_angstrom": [[1.466, 2.504, 11.525], [2.318, 8.6, 11.908], [10.053, 1.55, 10.163], [10.174, 3.996, 5.119], [6.151, 2.192, 12.414], [6.128, 1.006, 5.597], [4.759, 2.059, 9.315], [4.032, 7.667, 8.22], [0.287, 7.834, 7.435], [8.171, 8.088, 7.785], [5.511, 0.77, 11.916], [9.475, 1.37, 5.51], [5.433, 10.312, 6.491], [3.551, 3.134, 9.095], [9.937, 8.526, 9.749], [0.787, 9.125, 11.981], [9.619, 8.668, 8.185], [2.504, 10.096, 6.753], [2.319, 4.42, 5.498], [2.261, 8.677, 5.951], [0.765, 8.012, 5.891], [6.888, 7.125, 9.823], [1.303, 0.606, 6.38], [10.314, 9.224, 5.28], [8.781, 10.036, 11.536], [5.412, 8.695, 6.174], [7.575, 3.194, 5.421], [2.623, 6.108, 13.846], [4.862, 9.858, 11.532], [3.394, 4.116, 10.416], [6.102, 7.072, 11.223], [8.828, 1.167, 11.222], [10.416, 4.023, 9.639], [4.936, 7.294, 6.916], [4.274, 4.639, 11.646], [0.742, 2.643, 10.016], [6.409, 2.52, 7.723], [6.594, 1.3, 8.785], [6.242, 6.45, 7.363], [2.024, 2.425, 9.053], [8.523, 5.543, 8.343], [9.84, 8.86, 11.311], [10.264, 0.127, 6.164], [7.667, 1.11, 9.878], [3.839, 6.772, 17.825], [3.4, 9.762, 12.254], [7.128, 6.263, 12.22], [5.785, 8.527, 11.868], [9.132, 2.937, 5.828], [0.816, 5.0, 5.751], [6.099, 10.469, 7.974], [2.561, 8.091, 10.383], [6.217, 2.586, 6.098], [9.75, 4.507, 8.217], [2.635, 7.439, 12.964], [9.269, 3.171, 7.432], [0.504, 5.069, 7.349], [4.152, 6.164, 6.04], [0.719, 6.55, 5.187], [4.587, 9.655, 9.949], [3.755, 4.588, 6.27], [3.44, 4.939, 13.048], [2.544, 9.824, 8.345], [3.454, 4.271, 7.834], [9.304, 7.466, 12.022], [7.463, 6.754, 8.356], [5.444, 3.541, 11.854], [7.758, 2.118, 12.086], [3.888, 0.28, 6.35], [4.923, 3.544, 5.772], [3.43, 8.794, 9.209], [9.679, 10.195, 7.627], [0.368, 3.629, 20.204], [1.891, 2.542, 22.674], [9.665, 2.534, 22.869], [3.295, 7.783, 23.165], [1.923, 0.785, 24.626], [7.175, 0.786, 24.626], [2.17, 2.151, 15.903], [6.751, 1.796, 16.843], [9.659, 6.03, 22.874], [7.169, 4.285, 24.64], [3.362, 0.564, 16.542], [1.98, 5.842, 19.864], [8.448, 8.152, 21.046], [4.781, 2.033, 18.789], [8.542, 4.281, 23.165], [1.919, 4.282, 24.635], [-0.516, 0.779, 24.684], [9.219, 1.466, 18.524], [1.882, 6.028, 22.677], [3.425, 6.463, 15.321], [7.132, 6.028, 22.679], [3.922, 6.184, 19.756], [7.142, 2.544, 22.679], [9.665, 9.529, 22.866], [-0.641, 6.527, 18.946], [0.779, 1.189, 17.039], [0.632, 2.533, 24.257], [7.172, 7.781, 24.63], [4.578, 4.479, 18.676], [4.73, 7.788, 24.694], [2.24, 9.502, 20.511], [9.005, 2.66, 20.348], [7.852, 7.711, 14.039], [8.74, 4.44, 21.102], [3.295, 4.285, 23.164], [5.884, 2.536, 24.262], [4.411, 9.533, 22.873], [7.034, 2.537, 19.806], [8.751, 0.81, 21.126], [5.277, 9.964, 17.785], [7.702, 9.728, 19.18], [-0.255, 8.633, 15.333], [9.582, 5.804, 16.249], [-0.52, 7.782, 24.689], [-0.461, 7.417, 17.152], [4.735, 0.785, 24.687], [8.547, 7.779, 23.162], [4.728, 4.285, 24.693], [6.586, 8.878, 20.635], [3.301, 0.786, 23.161], [1.92, 7.781, 24.632], [5.879, 6.034, 24.265], [4.416, 2.537, 22.872], [5.272, 2.218, 20.854], [4.408, 6.036, 22.878], [9.592, 9.682, 20.189], [1.889, 9.532, 22.676], [0.158, 5.823, 20.498], [6.659, 0.881, 18.502], [3.604, 3.77, 20.994], [0.631, 9.529, 24.257], [5.597, 7.313, 20.092], [7.141, 9.532, 22.677], [1.948, 2.452, 20.473], [-0.523, 4.28, 24.691], [8.552, 0.781, 23.159], [5.882, 9.533, 24.259], [3.353, 0.956, 21.061], [7.548, 10.476, 14.38], [0.628, 6.029, 24.261], [3.29, 7.892, 21.023], [7.559, 1.823, 15.086], [0.847, 0.658, 20.35], [0.703, 2.279, 12.861], [-0.274, 4.587, 14.953], [1.691, 1.77, 13.968], [-0.263, 9.696, 18.16], [2.536, 2.882, 18.559], [6.029, 2.354, 14.013], [8.366, 6.724, 12.997], [3.068, 7.234, 16.609], [5.79, 0.34, 20.556], [3.911, 3.162, 16.581], [4.841, 6.096, 11.185], [9.038, 0.384, 16.31], [0.227, 3.656, 13.239], [8.486, 9.08, 15.259], [8.147, 8.239, 16.855], [8.997, 3.171, 15.22], [1.599, 7.307, 16.906], [2.932, 9.615, 18.58], [3.985, 3.214, 18.095], [-0.517, 0.582, 17.488], [9.008, 5.524, 13.578], [3.819, 9.896, 17.362], [-0.444, 1.307, 12.652], [1.152, 5.804, 14.303], [3.65, 8.685, 16.329], [0.602, 8.388, 20.496], [1.108, 3.74, 15.978]]}, "run_times": ["melt and quench of 2 cells with the learned potential PET-MAD, 64 runs (172 atoms): 2,113 to 5,304 s each on 4 vCPUs (AMD EPYC, Intel Xeon).", "r²SCAN relaxation, 128 runs (172 atoms): 117 to 1,075 s each on 16 vCPUs (AMD EPYC, Intel Xeon).", "HSE06 single point, 4 runs (172 atoms): 440 to 732 s each on 16 vCPUs (AMD EPYC, Intel Xeon)."]}